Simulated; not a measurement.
{"formula": "HfS", "space_group": "P6_3/mmc", "property": "relaxed structure and formation energy", "method": {"name": "r²SCAN", "program": "dft", "known_error": "On compounds other than oxides and halides in our tests, it missed measured formation enthalpies by 0.06 eV per atom and volumes by 1.6% on average. Its competing phases and elements may have used any of our builds. Put on one zero, their energies agreed within 0.13 meV per atom in nine of ten, but about one magnetic run in fifty ended in another state."}, "notes": ["A learned potential took the relaxation's first steps, and DFT finished it. No distortion of lower symmetry was looked for, except any that an order of spins or orbitals brings, so the crystal may be unstable against one.", "The values with spin–orbit coupling rest on a further run, with no atom moved. All the others leave it out.", "The hull is built from a list of measured and predicted phases of these elements, in the same method. Most of those were relaxed by a learned potential and then loosely by DFT, which in a few left the potential's cell as it was.", "In our tests the cohesive energies of 22 transition metals missed by 0.4 eV per atom on average, and a compound carries its elements' errors in proportion.", "The states at the Fermi level are averaged over about 0.1 eV.", "The formation energy is relative to hcp Hf and orthorhombic S₈."], "structure": {"cell": {"a": 3.331, "c": 7.056}, "sites": [["Hf", "2a", 0, 0, 0], ["S", "2c", "1/3", "2/3", 0.25]], "relaxed_in": "r²SCAN", "before_relaxation": {"source": "a calculated one from the Alexandria database", "space_group": "P6_3/mmc", "cell": {"a": 3.346, "c": 7.032}, "sites": [["Hf", "2a", 0, 0, 0], ["S", "2c", "1/3", "2/3", 0.25]]}}, "values": {"formation_energy_eV_per_atom": -1.545, "energy_above_hull_meV_per_atom": 144, "cohesive_energy_eV_per_atom": 6.2, "band_gap_eV": 0.0, "states_at_fermi_level_per_eV_per_atom": 0.33, "unenhanced_sommerfeld_coefficient_mJ_per_K2_per_mol_of_atoms": 0.77, "density_g_per_cm3": 10.31, "volume_Å3_per_atom": 16.95, "magnetic_order": "none", "formation_energy_with_spin_orbit_eV_per_atom": -1.542, "band_gap_with_spin_orbit_eV": 0.0, "states_at_fermi_level_with_spin_orbit_per_eV_per_atom": 0.3, "dimensions_of_bonding": 3, "is_polar": false, "nearest_neighbours_Å": {"Hf–S": 2.61}, "neighbours": {"Hf": "6 S at 2.61 Å and 8 Hf (6 at 3.33 and 2 at 3.53 Å) [HfS₆ octahedron, angles 79 to 101°]", "S": "6 Hf at 2.61 Å"}, "lowest_mixture_of_other_formulas": [{"formula": "Hf2S3", "space_group": "Cc", "share_of_atoms": 0.625, "formation_energy_eV_per_atom": -1.762, "structure_is_by_analogy": true}, {"formula": "Hf2S", "space_group": "P6_3/mmc", "share_of_atoms": 0.375, "formation_energy_eV_per_atom": -1.17, "structure_is_from": "the Materials Project"}], "energy_above_that_mixture_meV_per_atom": -5}, "notes_on_the_results": {"notes": ["Through its 6 S, Hf shares faces with 2 Hf, edges with 6 Hf, and corners with 12 Hf (Hf–S–Hf 137°).", "The crystal lies 144 meV per atom above another structure of this formula, one from the Materials Project in space group P-6m2. That structure has a formation energy of −1.689 eV per atom and 17.1 Å³ per atom, and is listed with 2 atoms in its primitive cell. On its own mesh of k-points, that structure's gap is zero in r²SCAN.", "No lower state came from starting with parallel spins."]}, "run_times": {"relaxation_and_ground_state": ["The learned potential PET-MAD, first guess at the structure, which DFT may not use (4 atoms): 13 s on 4 vCPUs (Intel Xeon).", "r²SCAN single point, 4 runs (4 atoms): from 8 s (605 k-points, spin-polarised, light settings) to 12 s (196 k-points, spin-polarised) on 4 vCPUs (Intel Xeon), summing to 41 s.", "r²SCAN relaxation (4 atoms, 726 k-points, 5 steps): 18 s on 4 vCPUs (Intel Xeon).", "r²SCAN relaxation (4 atoms, 4,000 k-points, 4 steps): 14 s on 16 vCPUs (Intel Xeon).", "r²SCAN single point with band energies (4 atoms, 864 k-points, bands at 272 k-points): 11 s on 4 vCPUs (Intel Xeon).", "r²SCAN single point with density of states (4 atoms, 2,312 k-points): 15 s on 4 vCPUs (Intel Xeon).", "r²SCAN+SOC single point with density of states (4 atoms, 2,312 k-points): 29 s on 16 vCPUs (Intel Xeon).", "Together these used 18 vCPU-minutes."]}}